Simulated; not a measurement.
{"material": "amorphous Hf₅₀Al₂₅La₂₅ oxynitride with 11% N", "nominal_atomic_percent": {"Al": 9.4, "Hf": 18.81, "La": 9.4, "N": 6.86, "O": 55.53}, "how_its_cells_were_made": "The learned potential PET-MAD-S 1.6 cooled 6 melts of about 101 atoms (starting temperature 4200 to 4500 K) at 92 to 99 K/ps, with its pressure corrected to DFT's, to 45% of their starting temperature, and then to 300 K in a few ps. VASP, in r²SCAN+rVV10 without spin, then relaxed each glass's atoms and volume at 0 K. Springs kept the hot anions from pairing. So fast a quench leaves more disorder than a real glass has, and the composition may really crystallise or unmix.", "cell": "Number 4 of 6. One cell's values scatter about the glass's.", "atoms_in_the_cell": {"Al": 10, "Hf": 19, "La": 9, "N": 7, "O": 56}, "structure": {"method": "A learned potential's quench, last relaxed in r²SCAN+rVV10 by our DFT code.", "cubic_cell_side_angstrom": 10.959, "positions_angstrom": {"Al": [[7.7, 8.48, 9.0], [6.56, 2.19, 8.73], [10.28, 5.24, 0.41], [0.86, 4.47, 5.05], [9.08, 8.84, 5.13], [4.83, 3.95, 8.32], [1.22, 1.46, 9.73], [1.3, 5.25, 2.21], [6.23, 5.75, 3.61], [4.87, 9.02, 7.84]], "Hf": [[6.79, 3.97, 1.26], [8.13, 7.07, 0.97], [10.56, 0.32, 5.0], [10.89, 8.28, 2.89], [9.36, 3.6, 3.04], [8.81, 0.34, 7.9], [5.77, 8.69, 3.33], [10.04, 9.9, 10.88], [6.7, 7.31, 6.47], [2.92, 9.09, 1.98], [8.01, 4.92, 9.19], [4.48, 0.76, 3.11], [2.36, 9.3, 9.48], [8.84, 1.93, 10.65], [8.22, 0.55, 2.77], [3.92, 3.93, 2.71], [9.51, 5.97, 5.62], [10.61, 3.21, 7.39], [2.21, 4.17, 10.26]], "La": [[3.09, 1.67, 6.78], [1.21, 1.32, 1.9], [10.76, 7.3, 8.5], [2.37, 9.19, 5.5], [4.78, 6.88, 10.75], [5.93, 10.52, 0.18], [6.34, 10.83, 5.7], [6.6, 3.31, 5.56], [3.49, 5.93, 5.83]], "N": [[4.03, 9.78, 3.8], [4.79, 7.33, 7.16], [6.63, 4.01, 8.0], [9.18, 9.54, 9.04], [10.7, 0.91, 10.65], [6.34, 10.7, 2.72], [10.01, 4.07, 4.9]], "O": [[9.28, 10.02, 3.6], [9.15, 2.31, 8.59], [10.28, 1.57, 3.34], [2.71, 4.83, 1.22], [4.17, 10.3, 6.86], [9.06, 7.71, 6.6], [10.43, 1.25, 6.81], [0.68, 6.02, 5.94], [0.57, 8.82, 10.12], [9.47, 8.51, 1.36], [1.99, 8.26, 7.89], [2.78, 8.1, 0.21], [4.76, 2.18, 8.66], [7.47, 6.81, 8.4], [7.19, 8.7, 4.98], [4.9, 4.56, 4.33], [2.04, 4.83, 3.77], [5.31, 2.62, 1.96], [1.93, 7.93, 3.37], [1.59, 0.4, 5.17], [9.42, 3.92, 10.47], [0.89, 9.88, 1.89], [8.41, 0.06, 0.77], [7.13, 1.39, 7.16], [7.84, 1.65, 4.4], [8.87, 10.4, 6.1], [4.91, 8.47, 1.53], [2.19, 2.31, 0.01], [7.02, 7.11, 2.63], [7.37, 0.74, 9.53], [3.89, 4.89, 9.49], [7.01, 8.37, 10.66], [4.47, 9.23, 9.53], [1.13, 2.97, 8.76], [0.22, 6.52, 1.78], [5.22, 7.04, 4.48], [7.34, 4.26, 3.32], [2.96, 2.21, 3.1], [9.35, 6.51, 10.33], [0.76, 5.43, 10.22], [9.59, 5.01, 7.66], [6.95, 3.01, 10.41], [8.3, 2.44, 1.67], [7.39, 5.72, 5.41], [6.89, 5.6, 10.86], [0.03, 9.23, 5.05], [6.66, 9.25, 7.74], [3.52, 0.01, 1.37], [9.55, 7.3, 4.1], [8.84, 5.21, 1.65], [4.86, 1.54, 4.99], [1.33, 3.26, 6.18], [5.31, 5.28, 1.91], [2.08, 0.24, 8.85], [4.0, 3.96, 6.79], [0.12, 3.94, 1.83]]}}, "density": {"method": "The volume that VASP's r²SCAN+rVV10 gave after the learned potential's quench.", "known_error": "It was 4% from the measured density (root mean square) in 45 oxide glasses and dense films.", "g_per_cm3": 7.45}, "thermal_conductivity": {"method": "Calculated by the harmonic theory of Allen and Feldman, in r²SCAN+rVV10 without spin, by our plane-wave PAW DFT code. That relaxed the cell's atoms again at its volume, to 0.003 eV/Å, and found its force constants by perturbation theory, at 500 eV and Γ. They were interpolated to 4×4×4 wavevectors, with the long-ranged forces of the Born charges. A mode's diffusivity sums its couplings to the others by the heat flux, and we gave that sum's delta function a Gaussian's standard deviation of 1.2 meV, which is four spacings of the lower half of the modes. The modes have Bose–Einstein statistics, and the structure is frozen at every temperature. Anharmonicity, the long free paths of sound waves, any electrons' heat and a film's interfaces are left out.", "known_error": "It usually reads low, and it failed its check on films. For about 55 bulk oxide glasses at room temperature, it gave a median 0.8 of the measured value, and 0.65 to 1.1 for eight in ten. About a quarter of those were measured as diffusivities, which we multiplied by our own heat capacities. For 19 oxide and nitride films the median was 0.8 too, but that range was 0.5 to 1.6, and it predicted the changes between one laboratory's films no better than assuming none. In–Zn and In–Ga–Zn oxides read 0.45 to 0.75, and no oxide of Hf or Zr could be checked. Other temperatures are nearly unchecked, and the cold values can be much lower still, as Si₃N₄'s was at 100 K.", "at_300_k_w_per_m_k": 0.733, "along_x_y_and_z_at_300_k_w_per_m_k": [0.737, 0.747, 0.717], "by_temperature_w_per_m_k": {"100 K": 0.358, "150 K": 0.494, "200 K": 0.599, "250 K": 0.677, "300 K": 0.733, "400 K": 0.804, "500 K": 0.844, "600 K": 0.868}}, "dielectric_response": {"method": "Perturbation theory in r²SCAN+rVV10 by our DFT code, on a shifted 2×2×2 mesh, with the ions' part from the harmonic modes at Γ. One soft mode can dominate that part in a cell.", "known_error": "These weren't themselves checked against measurements. In 356 oxide cells both constants were a median 2% above those of a method in VASP, whose static constant erred by about 25% against measured oxides. That one was 1.6 to 1.8 times too high for five of nine films with much La or Zr, and only 0.4 to 0.6 of the four highest measured constants, those of Nb₂O₅, SrTa₂O₆, LaLuO₃ and a bismuth borate.", "electronic_dielectric_constant": 4.28, "static_dielectric_constant": 19.3, "mean_born_charges_e": {"Al": 2.82, "Hf": 4.73, "La": 4.21, "N": -2.89, "O": -2.42}}, "run_times": ["r²SCAN+rVV10 relaxation, perturbation theory with a field and Allen–Feldman sums in our DFT code (101 atoms): 549 s on 16 vCPUs (AMD EPYC)."]}